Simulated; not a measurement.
{"step": "MoH2Cp2* → MoH2(cyclo[CCHCHCHCH])(Cp)* + H*", "covered_by": "I*, 8 in the cell, or 4.8 a nm²", "abbreviations": {"Cp": "cyclopentadienyl, C5H5"}, "face": "tetragonal MoSi₂(112)", "about": "Part of a network of reactions for the thermal atomic layer deposition of MoSi2 on itself. The slab was cut from the crystal at rev-vdW-DF2's lattice (a = 3.215, c = 7.867 Å), and is 8.3 Å thick, with its lowest 57% of atoms held and Si outermost. In rev-vdW-DF2 it had the lowest surface energy of 19 endings of 9 low-index faces that aren't polar, each in its smallest cell, at chemical potentials midway between those of the film's equilibria with its two neighbouring solids. In rev-vdW-DF2's tests of this slab with Cl, CO and an adatom, a finer k-mesh than the energies' moved an energy of adsorption by up to 0.02 eV (1.8%), a wider cell (where the site was the same) by 0.03 eV (2.3%), and more held layers by 0.09 eV (7.4%), where the percentages are of those energies' mean size. Its outer atoms shift off their symmetric places, in patterns that lie within 0.02 eV a cell of one another. The film is taken to be this form of the crystal, though it may grow in another, or be amorphous.", "method": "Plane-wave PAW DFT in our DFT code. rev-vdW-DF2 made the structures and vibrations, from starts that learned potentials proposed, and r²SCAN+rVV10, optB88-vdW and RPBE are single points on those structures. optB88-vdW is close kin to rev-vdW-DF2, so their agreement shows little. RPBE has no dispersion, so it binds large fragments too weakly, to the slab and to each other. A star marks what is adsorbed. Energies are electronic, with no zero-point energy unless they say so. PET-MAD ran with D3 dispersion. The slab is Mo32Si80, with its lowest 64 atoms held, in a cell of 1.65 nm² by 27.5 Å, with a dipole correction. Its k-mesh is 2×2 shifted for structures and 2×2 shifted for energies, which are extrapolated from a Gaussian smearing of 0.2 eV. Each energy had a search for lower electronic states. rev-vdW-DF2's also tested for a magnet, and the other methods have spin only where it found one. In a bond or a structure the slab's atoms are marked (s) and the layer's (l), and z is from the slab's highest atom under the layer alone. Atoms count as bonded within 1.22 times the sum of their covalent radii plus 0.1 Å, and hollows of different stacking aren't told apart. Wavenumbers are with the slab held still, so by the reduced mass the stretch of a bond to one of its atoms is too low, by up to about half where that atom is much the lighter. The layer is held still too, so the stretch of a heavy atom's bond to one of its light atoms can be several times too low. The layer's copies are spectators, and whatever the equation names is added to them. Every structure has that same count, which stay whole on the slab but are arranged anew, and its energy is taken against the layer alone, as its own search arranged it, which needn't be the lowest way. What is added can squeeze the spectators into the rest of a small cell, which can cost more than on a wide face at this coverage. Only a metal atom that is added, bare or in a complex, may bond to spectators, and not if one of its ligands is their like. Any other bond to one counts as another species, and so as another step. Whether such a layer would form, or last at a process's temperature, isn't tested here. Each reactant and product is at its lowest found, in a cell of its own with the whole layer. But MoH2Cp2* was sought by landing the free molecule, so a lower form may lie behind a barrier. A path may pass through such a form, and the values still count from the given one.", "the_layer_alone_in_rev-vdW-DF2": {"copies_by_their_bonds": {"I to 1 Si": 8}}, "search": "The learned potential PET-MAD began 18 scans and 40 guesses with the bonds half made, tried tops in 144 further arrangements of the spectators, and refined the lowest. DFT tried 2 of its lowest paths, and a lower one may exist. Moves between sites, of the spectators too, are taken to be faster than the step.", "known_errors": ["Against 15 barriers of small molecules on Ru, Rh, Ir and NiAl, derived from measurements (three are those of functionals that match molecular beams, one of them RPBE), the mean absolute error was 0.41 eV (46% of the mean size) in rev-vdW-DF2, 0.50 (55%) in r²SCAN+rVV10, 0.35 (39%) in optB88-vdW and 0.16 (18%) in RPBE. On average rev-vdW-DF2 put the 7 from the gas 0.56 eV (77%) too low, the 5 splittings on the surface 0.29 eV (31%) too low and the 3 recombinations 0.28 eV (22%) too high. In rev-vdW-DF2, 29 differences between them of over 0.2 eV (0.87 on average) were 58% off, and 86% had the right sign. So rev-vdW-DF2 missed our pass mark (0.2 eV and 25%, with differences under 50% off and 85% right in sign). RPBE met it. Trends between faces are barely tested. No measured case had a halogen, a precursor or a large ligand, or was on Mo or a silicide.", "In all 26 whole reactions that were checked against tabulated enthalpies (of metal halides, carbonyls and RuO₄), all four methods put the way from the gaseous precursor to the film too far uphill, by a mean 1.6 to 1.9 eV a molecule (47% to 57% of the mean size). Their spread doesn't show this error, and how it's shared among the steps is unknown.", "That check is of clean faces. Among spectators only two values were checked, water's binding among O on Ru and CO's barrier to burning among O on Rh (with 0.44 of a layer, against the measured 0.5), and the mean absolute error was 0.18 eV (20% of the mean size) in rev-vdW-DF2, 0.33 (37%) in r²SCAN+rVV10, 0.18 (21%) in optB88-vdW and 0.27 (30%) in RPBE. These are too few for a pass.", "A lower arrangement may exist. A fragment that is no step's reactant has seldom had such a start.", "Of 161 random states and tops on covered faces, a search twice as long from another seed found one lower by over 0.1 eV for 29 (18%), by 1.12 eV at most, and only a higher one for 25. It found one for 1 of the 2 that had none.", "In 14 random cases with no spin in the narrower cells, VASP's r²SCAN+rVV10 gave the saddles' heights over their two ends within 0.008 eV of this program's on average (1.0% of their mean size), and 0.04 eV at worst."], "outcome": "The top is a saddle that was converged on DFT's forces, with a negative curvature along its mode. DFT relaxations from its two sides gave the structures before and after it. Those could stop at 0.05 eV/Å, so either may be a shelf and no true minimum.", "top_above_the_reactants_eV": {"covered": {"rev-vdW-DF2": 0.9, "r²SCAN+rVV10": 0.95, "optB88-vdW": 0.98, "RPBE": 1.23, "range": "0.33 eV, 33% of their mean size (0.08 eV without RPBE)"}, "clean": {"rev-vdW-DF2": 1.29, "r²SCAN+rVV10": 1.29, "optB88-vdW": 1.3, "RPBE": 1.61}}, "top_above_the_free_molecule_eV": {"covered": {"rev-vdW-DF2": 0.04, "r²SCAN+rVV10": -0.15, "optB88-vdW": 0.1, "RPBE": 3.08, "range": "3.23 eV, 383% of their mean size (0.25 eV without RPBE)", "signs": "differ"}, "clean": {"rev-vdW-DF2": -0.05, "r²SCAN+rVV10": -0.16, "optB88-vdW": -0.1, "RPBE": 1.51}}, "rise_of_the_top_from_the_clean_face_eV": {"rev-vdW-DF2": 0.09, "r²SCAN+rVV10": 0.02, "optB88-vdW": 0.2, "RPBE": 1.57, "range": "1.55 eV, 330% of their mean size (0.18 eV without RPBE)", "signs": "too near zero to tell"}, "rates": {"about": "By transition-state theory, at kT/h over the highest in free energy of the top and the two sides, with no tunnelling, diffusion or count of equivalent paths. Where two fragments meet, a constant is per site, and is to be multiplied by both coverages. The adsorbate's atoms vibrate harmonically on a rigid slab, with imaginary modes and those under 50 cm⁻¹ raised to that, which understates the entropy of what is loosely bound. They leave out the layer's own vibrations and the entropy of its arrangements. The products apart have no energy here, so no rise to them is counted.", "°C": [200, 300, 400], "forward": {"rev-vdW-DF2_zero_point_change_to_the_top_eV": -0.15, "rev-vdW-DF2_prefactor_over_the_top_at_300_°C_per_s": "1.2e+12", "log10_rate_constant_per_s": {"rev-vdW-DF2": [4.1, 5.5, 6.5], "r²SCAN+rVV10": [3.5, 5.0, 6.1], "optB88-vdW": [3.2, 4.8, 5.9], "RPBE": [0.5, 2.5, 4.0], "range": [3.6, 3.0, 2.5], "range_without_RPBE": [0.9, 0.7, 0.6]}}, "from_the_gas": {"about": "Of an ideal gas that is trapped at every collision, and then either leaves or takes this step, on 15 sites a nm². It assumes a free way to where the path begins, which may be a ready hole in the layer, so the real chance may be orders of magnitude lower.", "collisions_per_site_and_s_at_10_Pa": [5300.0, 4900.0, 4500.0], "log10_chance_per_collision_if_the_way_in_is_free": {"rev-vdW-DF2": [-5.4, -5.3, -5.3], "r²SCAN+rVV10": [-3.4, -3.7, -3.8], "optB88-vdW": [-6.0, -5.8, -5.7], "RPBE": [-37.7, -32.0, -28.0], "range": [34.3, 28.3, 24.2], "range_without_RPBE": [2.6, 2.1, 1.9]}}}, "in_rev-vdW-DF2": {"apart": {"MoH2Cp2*": "Mo to 1 Si"}, "along_the_path": {"before": {"eV_against_the_top_on_the_structures_mesh": -0.89, "parting_C6–H7_Å": 1.09, "bonded": "Mo to 1 Si"}, "top": {"eV_against_the_top_on_the_structures_mesh": 0.0, "parting_C6–H7_Å": 1.33, "bonded": "Mo to 1 Si; C to 1 Mo; H to 1 Mo"}, "after": {"eV_against_the_top_on_the_structures_mesh": -0.64, "parting_C6–H7_Å": 2.28, "bonded": "Mo to 1 Si; C to 1 Mo and 1 Si; H to 1 Mo and 1 Si"}}, "at_the_top": {"bonds_to_the_slab_Å": {"Mo1–Si(s)": [2.58], "C6–Mo(s)": [2.46], "H7–Mo(s)": [1.83]}, "own_bonds_Å": {"Mo1–C2": 2.29, "Mo1–C4": 2.28, "C2–C4": 1.42, "Mo1–C6": 2.31, "C4–C6": 1.46, "C6–H7": 1.33, "Mo1–C8": 2.3, "C6–C8": 1.45, "Mo1–C10": 2.29, "C2–C10": 1.43, "C8–C10": 1.42, "Mo1–C12": 2.32, "Mo1–C14": 2.33, "C12–C14": 1.42, "Mo1–C16": 2.33, "C14–C16": 1.43, "Mo1–C18": 2.31, "C16–C18": 1.42, "Mo1–C20": 2.27, "C12–C20": 1.43, "C18–C20": 1.43, "Mo1–H22": 1.69, "Mo1–H23": 1.69}, "bader_charge_e": 0.2, "bader_charges_e": {"Mo1": 1.21, "C2": -0.11, "C4": -0.12, "C6": -0.33, "C8": -0.1, "C10": -0.12, "C12": -0.09, "C14": -0.13, "C16": -0.13, "C18": -0.11, "C20": -0.14}, "work_function_eV": {"the_layer_alone": 5.38, "with_it": 4.14}, "wavenumbers_cm-1": "463i 53 65 74 75 108 146 163 183 258 337 351 367 382 386 427 464 567 593 596 608 645 690 779 800 821 822 826 829 842 842 857 864 873 904 912 935 949 994 998 1008 1030 1043 1050 1057 1104 1114 1163 1242 1267 1344 1353 1359 1386 1392 1407 1417 1600 1831 1851 3115 3116 3118 3128 3132 3136 3140 3147 3150", "to_the_nearest_spectators_Å": ["H19–I(l) 3.00", "H5–I(l) 3.13", "C8–I(l) 3.25"], "structure_Å": "Mo1 0.00 0.00 2.59; C2 -1.96 -0.65 3.58; H3 -2.37 -0.15 4.45; C4 -2.23 -0.30 2.23; H5 -2.90 0.48 1.90; C6 -1.52 -1.22 1.35; H7 -2.46 -1.50 0.47; C8 -0.80 -2.13 2.23; H9 -0.16 -2.95 1.93; C10 -1.07 -1.77 3.58; H11 -0.67 -2.28 4.45; C12 0.88 2.11 2.98; H13 0.54 3.00 2.46; C14 0.36 1.62 4.21; H15 -0.47 2.06 4.76; C16 1.10 0.46 4.58; H17 0.94 -0.15 5.47; C18 2.08 0.21 3.58; H19 2.80 -0.60 3.55; C20 1.92 1.22 2.57; H21 2.51 1.31 1.67; H22 1.07 -1.03 1.78; H23 -0.65 1.21 1.59; Si(s) 0.33 0.07 0.03; Mo(s) -1.54 -1.38 -1.11; I(l) 3.31 -3.37 2.51; I(l) -2.85 3.55 2.55; I(l) -2.91 -4.58 2.45"}}, "notes": ["In RPBE the reactant lies above the free molecule at this structure, so barriers and rates from that state mean little there."], "doubts": ["The barrier to getting through the layer from the gas has no estimate here, and may be what limits this step.", "Some of these results are doubtful; see the notes after them."], "notes_on_the_results": {"doubts": ["MoH2Cp2*, with the layer, moves an atom of the slab by about 0.86 Å, so it doesn't simply lie on the face as that was cut.", "In rev-vdW-DF2 1 of 4 starts of MoH2Cp2* on the clean face didn't stay as they were. The lowest of those became MoHCp2* + H*, 0.60 eV below the given state, which may be short-lived.", "The top, with the layer, moves an atom of the slab by about 1.1 Å, so it doesn't simply lie on the face as that was cut.", "The clean face's top moves an atom of the slab by 0.78 Å, so it doesn't simply lie on the face as that was cut."]}, "run_times": ["a search for a fragment's layers with the learned potential PET-MAD (132 atoms): 2,333 s on 16 vCPUs (AMD EPYC).", "anneals by molecular dynamics, and relaxations with a learned potential, and not DFT (120 atoms): 35 s on one shared H100.", "relaxations with a learned potential, and not DFT (120 atoms): 1 s on one shared H100.", "rev-vdW-DF2 relaxation of a slab in our DFT code, 5 runs (120 atoms): 101 to 237 s each on 16 vCPUs (AMD EPYC, Intel Xeon).", "rev-vdW-DF2 single point on a slab in our DFT code, with a search for lower electronic states, 4 runs (120 to 143 atoms): 84 to 463 s each on 16 vCPUs (Intel Xeon).", "a search for a fragment's poses with the learned potential PET-MAD (135 atoms): 1,533 s on 16 vCPUs (AMD EPYC).", "a search for a step's saddles with the learned potential PET-MAD, 2 runs (135 to 143 atoms): 2,318 to 4,021 s each on 16 vCPUs (AMD EPYC).", "a search for a fragment's poses among spectators with the learned potential PET-MAD (143 atoms): 1,836 s on 16 vCPUs (Intel Xeon).", "rev-vdW-DF2 search for a saddle and its ends in our DFT code, with the learned potential PET-MAD choosing the steps (143 atoms): 1,218 s on 16 vCPUs (AMD EPYC).", "r²SCAN+rVV10 single point on a slab in our DFT code, with a search for lower electronic states, 2 runs (120 to 143 atoms): 164 to 204 s each on 16 vCPUs (Intel Xeon).", "optB88-vdW single point on a slab in our DFT code, with a search for lower electronic states, 2 runs (120 to 143 atoms): 53 to 70 s each on 16 vCPUs (AMD EPYC, Intel Xeon).", "RPBE single point on a slab in our DFT code, with a search for lower electronic states, 2 runs (120 to 143 atoms): 35 to 110 s each on 16 vCPUs (AMD EPYC, Intel Xeon).", "rev-vdW-DF2 force constants of an adsorbate by finite differences in our DFT code, 4 runs (143 atoms): 843 to 1,933 s each on 16 vCPUs (AMD EPYC, Intel Xeon)."]}